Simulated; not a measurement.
{"formula": "TlMnVBr6", "space_group": "C2", "property": "refractive index and optical absorption", "method": {"name": "r²SCAN+U+rVV10 by independent particles, moved to HSE06's gap, without excitons, local fields, phonons or spin–orbit coupling", "program": "dft", "known_error": "We have no test on magnets, and in our tests on 54 other crystals with direct gaps over 1.2 eV, it missed the refractive index measured below the gap by 3% on average."}, "notes": ["HSE06 can hold up moments and open a false gap in a compound that is really a metal, as many with one d electron or a mixed valence are.", "The onsets share the error of HSE06's gap. In our tests on 44 magnetic insulators of 3d metals, HSE06 missed the measured gap, mostly an edge of absorption, by 0.7 eV on average, and was usually too wide.", "Coordinates of k are in the reciprocal axes of the conventional cell.", "The remaining notes are on the crystal's structure and ground state.", "In our tests on five chlorides and bromides, the gap in r²SCAN with a U was up to 1.5 eV too narrow.", "r²SCAN+U+rVV10 can choose the wrong magnetic order, or give one to a crystal that really has none.", "With a U, an order of the d orbitals can distort a crystal far more than it really does."], "caution": "Some of these results are doubtful; see the notes after them.", "structure": {"cell": {"a": 6.808, "b": 11.772, "c": 7.001, "beta": 90.7}, "sites": [["Tl", "2a", 0, 0, 0], ["Mn", "2b", 0, 0.3319, 0.5], ["V", "2b", 0, 0.6676, 0.5], ["Br", "4c", 0.1222, 0.5058, 0.7166], ["Br", "4c", 0.1775, 0.8084, 0.715], ["Br", "4c", 0.1962, 0.1814, 0.7136]], "relaxed_in": "r²SCAN+U+rVV10 (U = 1.7 eV on Mn and 1 eV on V)", "starting_structure": "a calculated one from the Alexandria database"}, "values": {"refractive_index_at_long_wavelengths": 2.04, "electronic_permittivity": 4.17, "refractive_index_at_589_nm": 2.15, "refractive_index_at_589_nm_by_polarisation": {"at 33° from a": 2.06, "at 32° from c": 2.15, "along b": 2.24}, "birefringence_at_long_wavelengths": 0.064, "birefringence_at_589_nm": 0.185, "abbe_number": null, "onset_of_direct_absorption_at_1_per_μm_eV": 1.87, "onset_above_band_gap_eV": 0.16, "onset_of_direct_absorption_at_10_per_μm_eV": 3.94, "direct_absorption_at_589_nm_per_μm": 3.5, "efficiency_of_an_ideal_solar_cell_0.5_μm_thick_by_direct_absorption_percent": 21.7}, "ground_state": {"method": "r²SCAN+U+rVV10", "program": "dft", "energy_above_hull_meV_per_atom": 43, "magnetic_order": "ferromagnetic", "kind_of_order_is_decided_in_this_method": false}, "notes_on_the_results": {"notes": ["Every transition is moved up by 0.95 eV, which makes the least direct gap 1.86 eV, as in HSE06. The band gap in HSE06 is 1.71 eV, and without phonons nothing is absorbed between the two.", "The transition across r²SCAN+U+rVV10's least direct gap, at a point near k = (0.25, 1, 0.24), is weak: its Kane energy 2|p|²/m is 0.13 eV, as a mean over polarisations. The first transition at that point whose mean Kane energy is 1 eV or more lies 2.90 eV higher.", "Some polarisation reaches 1 per μm at 1.86 eV, and at 2.05 eV all of them do, a spread of 0.19 eV. The first polarisation lies at 42° from c and the last at 40° from a, 88° apart.", "Up to 9 eV, the mean ε₂, smoothed by 0.1 eV, has peaks of 0.69 at 2.1 eV, 0.96 at 3.2 eV, 4.8 at 5.8 eV and 4.8 at 6.8 eV.", "Light of 589 nm lies above the direct gap, so the index there is the real part of a complex one, which we haven't tested and which can change fast with the wavelength. The mean index doesn't rise from 656 nm to 486, where it is 2.30 and 2.08, so it has no Abbe number.", "Sunlight (AM1.5G) offers 22.3 mA/cm² above the band gap of 1.71 eV, of which a film 500 nm thick on a mirror, with no reflection at its front, absorbs 16.9 by direct transitions. With only the radiative loss of a perfect absorber with that gap, a film's efficiency would be 21.7%. That is as uncertain as the absorption near the edge.", "The shift exceeds the gap that it corrects, so the strength of the absorption near the edge is uncertain. Where that absorption is strong, the index is uncertain too, even at long wavelengths. In a magnet one shift for all transitions is crude, and those within an ion's own shell, which colour many such crystals, are missing. If p, d or f levels of Tl form a band edge, spin–orbit coupling mixes them, which can brighten a weak or forbidden transition, though not one that parity forbids, and can shrink the spread between polarisations.", "The remaining notes are on the crystal's structure and ground state.", "The crystal's relaxation began in space group P312 with 9 atoms in the primitive cell, and didn't keep that symmetry.", "The magnetic order is undecided, since the lowest states are too close to rank with confidence.", "The gap depends on the order: in r²SCAN+U+rVV10 and on the same k-points, another state, with opposed spins and no net moment, has a gap that is 0.25 eV wider."]}, "run_times": {"this_property": ["HSE06 single point with band energies (9 atoms, 3×3×3 k-mesh, bands at 8 k-points, spin-polarised): 84 s on 16 vCPUs (Intel Xeon).", "r²SCAN+U+rVV10 single point with independent-particle optics (9 atoms, 192 k-points, 96-point k-mesh for the optics, 105 bands, k·p interpolation between the k-points, spin-polarised): 71 s on 16 vCPUs (AMD EPYC).", "r²SCAN+U+rVV10 single point with independent-particle optics (9 atoms, 192 k-points, 1 k-point for the optics, 25 empty bands, spin-polarised): 3.0 min on 16 vCPUs (Intel Xeon).", "Together these used 89 vCPU-minutes."]}}